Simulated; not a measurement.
{"formula": "SrTe", "space_group": "Fm-3m", "property": "doping limits", "method": {"name": "r²SCAN+rVV10 supercells of the charged native defects, at one k-point, corrected for their size, and set against HSE06's band edges", "program": "VASP 6.6.1, with our DFT code for the band edges and the permittivity, and pydefect 0.10.1 for the correction", "known_error": "Where two crystals' limits differed by 0.75 eV or more, the one with the lower value had reached the higher measured carrier density in 26 of 26 p-type pairs, mostly against three oxides, and 36 of 47 n-type ones, and in wide gaps the limits can be too hopeful by 0.7 eV or more."}, "notes": ["A limit is the Fermi level at which the first of these native defects costs nothing, and says nothing of whether a dopant dissolves or is shallow.", "The remaining notes are on the crystal's structure and ground state.", "The gap in r²SCAN+rVV10 is typically 20 to 30% too narrow, by our tests.", "With spin–orbit coupling a gap in r²SCAN+rVV10 is usually too narrow, so it needn't be nearer the real one than the gap without."], "structure": {"cell": {"a": 6.666}, "sites": [["Sr", "4a", 0, 0, 0], ["Te", "4b", 0.5, 0.5, 0.5]], "relaxed_in": "r²SCAN+rVV10", "starting_structure": "a calculated one from the Materials Project"}, "values": {"host_band_gap_eV": 2.45, "p_type_limit_above_valence_band_eV": -0.57, "n_type_limit_below_conduction_band_eV": -1.42, "growth_for_these_limits": "the best for each doping"}, "ground_state": {"method": "r²SCAN+rVV10", "program": "our DFT code", "energy_above_hull_meV_per_atom": 0, "magnetic_order": "none"}, "notes_on_the_results": {"notes": ["The limits are from vacancies of Sr and Te; interstitial Sr and Te; the antisites Te on Sr and Sr on Te. Net charges are in brackets, with any spin. With its electrons paired, each is taken at its usual charges, or, if it has none, at growing charges of both signs, up to one that is too great for it, and beyond 4 only as far as its ions' full charges lead. Unpaired electrons are tried where one of those states has a level for them. A listed state needn't be the defect's stable one anywhere in the gap, and at a high charge may include carriers that the host traps beside it. The supercell has 54 atoms, and its images lie 14.1 Å apart. There, at one mean-value k-point, away from Γ, VASP relaxed 30 defect structures with PBEsol, and then, with r²SCAN+rVV10, each defect's best at each charge that it held. A relaxation stops, often at its first step in the second functional, once it is predicted to gain under 4 meV more in the first or 8 meV in the second, and that gain is counted. One that runs out of steps may have up to 50 meV left. The size correction (after Kumagai and Oba) uses a static permittivity of 10.2.", "Aligned by the mean electrostatic potential, HSE06's valence-band top lies 0.26 eV below r²SCAN+rVV10's, and its conduction-band bottom 0.13 eV above r²SCAN+rVV10's, whose gap is 2.05 eV with the supercell's settings. These values leave out spin–orbit coupling, which narrows the ground state's gap by 0.27 eV. The chemical potentials are bounded by the crystal's competing phases, calculated in our DFT code with r²SCAN+rVV10 at 0 K. Any lower form of its own formula is ignored.", "p-type limit: −0.57 eV, counted from the valence-band top into the gap, and so inside the band. Only with the Fermi level there would Te on Sr (2+) and the Te vacancy (2+) cost nothing. This is in the growth that favours p-type doping most, with chemical potentials, counted from the elements at 0 K, of −3.61 eV for Sr and −0.47 eV for Te.", "In that growth, with the Fermi level at the valence-band top, the formation energies, in the order in which the donors would pin it, are 1.14 eV for Te on Sr (2+), 1.14 eV for the Te vacancy (2+), 5.12 eV for Sr on Te (4+), 2.95 eV for interstitial Sr (2+), 5.00 eV for Sr on Te (3+, spin 1/2), 1.77 eV for Te on Sr (+, spin 1/2), 2.15 eV for the Te vacancy (+, spin 1/2) and 6.02 eV for Sr on Te (2+). Where a defect costs more at a greater charge, by these energies it never takes that charge with the Fermi level in the gap. Te on Sr (2+) has 6 Te at 3.09 Å, where Sr had 6 Te at 3.33 Å.", "n-type limit: −1.42 eV, counted from the conduction-band bottom into the gap, and so inside the band. Only with the Fermi level there would the Sr vacancy (2−) cost nothing. This is in the growth that favours n-type doping most, with chemical potentials, counted from the elements at 0 K, of 0.00 eV for Sr and −4.08 eV for Te, in equilibrium with elemental Sr.", "In that growth, with the Fermi level at the conduction-band bottom, the formation energies, in the order in which the acceptors would pin it, are 2.84 eV for the Sr vacancy (2−), 9.82 eV for Te on Sr (4−), 6.79 eV for interstitial Te (2−), 7.78 eV for Te on Sr (2−), 6.66 eV for interstitial Te (−, spin 1/2) and 8.77 eV for Te on Sr (−, spin 1/2). Where a defect costs more at a greater charge, by these energies it never takes that charge with the Fermi level in the gap. Around the Sr vacancy (2−), its 6 nearest Te (at first 3.33 Å away) move about 0.1 Å outwards.", "HSE06 often falls short in a gap this wide. DD-RSH-CAM, a hybrid whose exact exchange follows the crystal's screening in r²SCAN, puts the band edges 2.9 eV apart, by our DFT code and without spin–orbit coupling. With its edges in place of HSE06's, the same defects would give a p-type limit of −0.34 eV and an n-type limit of −1.19 eV. In our tests on four oxides and nitrides, published n-type limits lay within about 0.2 eV of DD-RSH-CAM's, and three p-type ones between the two hybrids'.", "Te on Sr (4+), Te on Sr (3+) and the Sr vacancy (−) are left out, since each doesn't hold that charge here, and takes electrons from the valence band or from distant atoms. The Te vacancy (2−), the Te vacancy (−), Te on Sr (3−), Sr on Te (2−) and Sr on Te (−) are left out, since each doesn't hold that charge here, and gives electrons to the conduction band or to distant atoms. Whether a defect holds a charge was tested only in PBEsol or r²SCAN, so a state that is left out might be held with the Fermi level between r²SCAN's band edge and HSE06's. Both limits lie beyond r²SCAN's own band edges, so such a state could pin the Fermi level sooner. Far inside a band, a charge state that wasn't calculated can form first. So may one that the defect doesn't hold at the band's edge. Such a limit can therefore be too hopeful, by up to about 1 eV."]}, "run_times": {"this_property": ["Our DFT code, r²SCAN single point, 2 runs (2 atoms): 5 s (8×8×8 k-mesh) and 6 s (5×5×5 k-mesh) on 4 vCPUs (AMD EPYC).", "Our DFT code, r²SCAN single point with band energies, 4 runs (2 atoms): from 4 s (5×5×5 k-mesh, bands at 6 k-points) to 6 s (5×5×5 k-mesh, bands at 12 k-points) on 4 vCPUs (AMD EPYC), summing to 21 s.", "Our DFT code, HSE06 single point with band energies (2 atoms, 5×5×5 k-mesh, bands at 1 k-point): 5 s on 16 vCPUs (AMD EPYC).", "Our DFT code, r²SCAN DFPT Γ-point phonons, permittivity and Born charges with their ground state (2 atoms, 6×6×6 k-mesh, further k-points of its own for the field's response): 11 s on 4 vCPUs (AMD EPYC).", "pydefect, finite-size charge corrections, 44 runs: 2 to 3 s each on 4 vCPUs, summing to 2.0 min.", "Our DFT code, r²SCAN DFPT permittivity and Born charges with their ground state (2 atoms, 6×6×6 k-mesh, further k-points of its own for the field's response): 11 s on 4 vCPUs (AMD EPYC).", "Our DFT code, RPA@r²SCAN dielectric matrix at one q-point with its ground state (2 atoms, 2×2×2 k-mesh, 665 empty bands, 150 eV screening cutoff): 8 s on 4 vCPUs (AMD EPYC).", "Our DFT code, DD-RSH-CAM single point (2 atoms, 5×5×5 k-mesh): 8 s on 16 vCPUs (AMD EPYC).", "Our DFT code, DD-RSH-CAM's screened stand-in single point with band energies (2 atoms, 5×5×5 k-mesh, bands at 1 k-point): 10 s on 16 vCPUs (AMD EPYC).", "Its runs, timed or not, include those on the perfect crystal, and any on an element, but not those behind its hull of competing phases."]}}